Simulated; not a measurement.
{"formula": "Pr2Ni5B4", "space_group": "C2/m", "property": "surface energy and work function", "of": {"face": "(1 1 0)", "termination": "B, with Ni at 0.31 Å beneath it as cut"}, "method": {"name": "r²SCAN on a slab", "program": "our DFT code", "known_error": "In our r²SCAN tests, work functions were 0.2 eV too low on average and up to 0.7 (37 faces of 16 crystals), and five elements' mean surface energies within 21% of measurement; compounds' are untested."}, "notes": ["The slab has no spin, so any moment that Ni would take up at the face is left out.", "The surface stress is rough: in our test on one face of a metal, it went from 0.8 to 1.9 N/m with the mesh and the thickness.", "The cut breaks 18.8 Ni–B (2.08 to 2.19 Å), 18.8 Pr–Ni (2.94 to 3.27 Å), 12.5 Pr–B (2.88 to 2.94 Å), 9.4 Ni–Ni (2.52 to 2.77 Å), 6.3 Pr–Pr (3.44 to 3.63 Å) and 3.1 B–B (1.74 Å) bonds per nm², for the two new faces together.", "The slab is bare and stoichiometric. A learned potential (PET-OMat) chose its cut and starting positions, from which r²SCAN relaxed it. A reconstruction may have been missed, and no other thickness was tried.", "The remaining notes are on the crystal's structure and ground state.", "Pr is calculated as trivalent, with its 4f electrons held in the core, so their moment and levels are left out. Its PAW file is pslibrary's, regenerated with an added f projector that was set by agreement with VASP."], "values": {"surface_energy_J_per_m2": 1.74, "work_function_eV": 3.41, "tensile_surface_stress_averaged_over_directions_N_per_m": 2.2, "outer_atoms_move_out_from_slab_middle_A": {"B": -0.42}}, "structure": {"cell": {"a": 9.751, "b": 5.1, "c": 6.774, "beta": 125.49}, "sites": [["Pr", "4i", 0.2743, 0, 0.8518], ["Ni", "2a", 0, 0, 0], ["Ni", "8j", 0.0763, 0.253, 0.3734], ["B", "4i", 0.2207, 0, 0.3403], ["B", "4i", 0.4017, 0, 0.3619]], "relaxed_in": "r²SCAN", "starting_structure": "a calculated one from the Materials Project", "slab": {"atoms": 33, "thickness_A": 12.9, "surface_cell": {"a": 5.5, "b": 6.15, "gamma": 109.2}}}, "ground_state": {"method": "r²SCAN", "program": "our DFT code", "energy_above_hull_meV_per_atom": 0, "magnetic_order_without_4f_moments": "none"}, "run_times": {"this_property": ["The learned potential PET-OMat, first guess at the structure, which DFT may not use (11 atoms): 10 s on 4 vCPUs (AMD EPYC).", "The learned potential PET-OMat, screening and relaxations of candidate slabs, 3 runs (at most 112 atoms): from 64 s (1 face) to 6.0 min (13 faces) on 16 vCPUs (AMD EPYC), summing to 8.1 min.", "Our DFT code, r²SCAN relaxation in a fixed cell, 4 runs (cell with vacuum): from 34 s (22 atoms, 64 k-points, 4 steps) to 69 s (44 atoms, 28 k-points, 5 steps) on 16 vCPUs (AMD EPYC), summing to 3.5 min.", "Our DFT code, r²SCAN single point, 8 runs: from 31 s (11 atoms, 1,440 k-points) to 77 s (22 atoms, 720 k-points) on 16 vCPUs (AMD EPYC), summing to 6.5 min.", "Together these used 4.9 vCPU-hours.", "These runs were for 4 cuts of its faces together."]}}